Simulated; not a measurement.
{"formula": "EuCu2SiS4", "space_group": "I-42m", "property": "orbital make-up of the electronic states", "method": {"name": "r²SCAN, with Löwdin's projections of the states", "program": "our DFT code", "known_error": "In our tests on 61 crystals, our DFT code and VASP agreed within 0.05 eV on a centre and 1 point on a share nine times in ten, but another choice of orbitals often changes a share by 10 to 60% of itself, and typically moves a centre by 0.1 eV, or by 0.3 for an early metal's d and 0.7 for a metal's p."}, "notes": ["Our DFT code projects the states on free atoms' orbitals, made orthogonal by Löwdin's method, and our own script averages over energy, so counts and shares are approximate.", "A shell's centre is the mean energy of the middle 80% of its filled states, over all its element's atoms, and its marks are the means around their 10% and 90% points. Its count includes its share of the bonds, so a formally empty shell has one too.", "Energies are from the valence-band top, and states are counted down to −12 eV, or −17 for Eu 5d, Si 3p and S 3p. A shell may have gaps between its marks, so its centre is a mean and needn't be a level. Weight in a distant band can pull a mark far out, and the centre too.", "The shares of the highest filled and the lowest empty state are means over any states that are degenerate with them. Those within 0.3 eV can differ, since a flatter band nearby can outweigh that state.", "The rest of the states lies in shells that aren't named, such as most elements' outer s, or in no orbital, as between the atoms. Most metals' empty p shells aren't projected on, so their neighbours' counts and shares take in part of that weight.", "The d shell of Eu is wide enough to take in part of the neighbours' states, so its weight in the filled states can be too high.", "These states are calculated without spin–orbit coupling, which would split Eu 4f.", "The remaining notes are on the crystal's structure and ground state.", "r²SCAN can make the volume of a compound of divalent Eu 5% too small.", "r²SCAN puts europium's filled 4f states too high, so the real gap may be much wider than r²SCAN's.", "r²SCAN can choose the wrong magnetic order, or give one to a crystal that really has none."], "caution": "The crystal's structure or ground state is in some doubt; see the notes after the results.", "values": {"filled_shells": {"Eu 5d": {"electrons_per_atom": 1.4, "centre_eV": null, "lower_mark_eV": null, "upper_mark_eV": -2.1}, "Eu 4f": {"electrons_per_atom": 7.0, "centre_eV": -0.06, "lower_mark_eV": -0.1, "upper_mark_eV": 0.0}, "Cu 3d": {"electrons_per_atom": 9.8, "centre_eV": -2.72, "lower_mark_eV": -4.6, "upper_mark_eV": -1.7}, "Si 3p": {"electrons_per_atom": 2.2, "centre_eV": null, "lower_mark_eV": null, "upper_mark_eV": -4.0}, "S 3p": {"electrons_per_atom": 4.7, "centre_eV": -4.98, "lower_mark_eV": -7.5, "upper_mark_eV": -2.3}}, "shares_within_0.3_eV_of_the_valence_band_top_percent": {"Eu 4f": 98, "S 3p": 1, "the rest": 1}, "shares_within_0.3_eV_of_the_conduction_band_bottom_percent": {"Eu 5d": 45, "S 3p": 13, "Cu 3d": 5, "Eu 4f": 4, "Si 3p": 1, "the rest": 31}, "shares_of_the_highest_filled_state_percent": {"Eu 4f": 97, "S 3p": 2, "Cu 3d": 1}, "shares_of_the_lowest_empty_state_percent": {"Eu 5d": 47, "S 3p": 12, "Eu 4f": 7, "Cu 3d": 6, "the rest": 29}, "other_spins_edge_below_the_valence_band_top_eV": 0.72, "other_spins_edge_above_the_conduction_band_bottom_eV": 0.15, "top_and_bottom_have_opposite_spins": false}, "structure": {"cell": {"a": 6.195, "c": 8.073}, "sites": [["Eu", "2a", 0, 0, 0], ["Cu", "4d", 0, 0.5, 0.25], ["Si", "2b", 0, 0, 0.5], ["S", "8i", 0.1968, 0.1968, 0.3461]], "relaxed_in": "r²SCAN", "starting_structure": "a calculated one from the Alexandria database"}, "ground_state": {"method": "r²SCAN", "program": "our DFT code", "energy_above_hull_meV_per_atom": 28, "magnetic_order": "ferromagnetic", "kind_of_order_is_decided_in_this_method": false}, "notes_on_the_results": {"notes": ["Part of Eu 5d lies far down, among the s bands, which pull its lower mark down to −15.1 eV, and can pull its centre too, which comes out at −6.18 eV, so neither is given as a value.", "Part of Si 3p lies far down, among the s bands, which pull its lower mark down to −14.8 eV, and can pull its centre too, which comes out at −8.87 eV, so neither is given as a value.", "The remaining notes are on the crystal's structure and ground state.", "The magnetic order is undecided, since the lowest states are too close to rank with confidence.", "The gap depends on the order: in r²SCAN and on the same k-points, another state, with opposed spins and no net moment, has a gap that is 0.08 eV wider."]}, "run_times": {"this_property": ["Our DFT code, r²SCAN single point with density of states (8 atoms, 7×7×7 k-mesh, 13×13×13 k-mesh for the density of states, spin-polarised): 40 s on 16 vCPUs (Intel Xeon)."]}}